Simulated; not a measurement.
{"formula": "U2W2C3", "space_group": "C2/m", "property": "magnetic ground state among collinear orders", "method": {"name": "r²SCAN", "program": "dft", "known_error": "On compounds of Ce, Yb and the actinides in our tests, it told rightly whether a magnet has a net moment or is an antiferromagnet in 29 of 41, and gave moments to 30 of 43 that have no magnetic order."}, "notes": ["The moments are spins alone, and a site's is that within a sphere whose radius is about 0.4 of its atom's shortest bond.", "A label such as C2 counts that element's sites, in the structure's order.", "The values with spin–orbit coupling rest on a further run, with no atom moved and the spins started along c. All the others leave it out.", "A partly filled 5f shell has several states in r²SCAN, and a calculation can end in one that is up to 0.1 eV per atom above the lowest, with another gap and another ranking of the magnetic orders. In our tests, r²SCAN's volumes for metals with moments on uranium ran from 4% too small to 7% too large. In our tests against measurement, r²SCAN bound uranium's carbides too weakly, by 0.05 to 0.3 eV per atom, and most where they have least carbon.", "The moments on uranium are the spins alone, without the orbital moment, which opposes the spin and is usually as large or larger. The real moments on uranium, and their order, may be quite different, and in many such metals they vanish.", "DFT can miss strong correlation in the 5f bands of uranium, so the real states at the Fermi level may be quite different.", "r²SCAN can give a metal moments that are too large, or that the real one lacks, and can choose the wrong order."], "caution": "Some of these results are doubtful; see the notes after them.", "structure": {"cell": {"a": 11.402, "b": 3.228, "c": 5.637, "beta": 104.27}, "sites": [["U", "4i", 0.397, 0, 0.663], ["W", "4i", 0.1553, 0, 0.8777], ["C", "2a", 0, 0, 0], ["C", "4i", 0.2567, 0, 0.2588]], "relaxed_in": "r²SCAN", "starting_structure": "a calculated one from the Materials Project"}, "values": {"magnetic_order": "antiferromagnetic", "kind_of_order_is_decided_in_this_method": true, "net_moment_μB_per_formula_unit": 0.0, "site_moments_μB": {"U": [1.45, -1.45], "W": [0.03, -0.03], "C2": [0.05, -0.05]}, "with_spin_orbit": {"sizes_of_spin_moments_μB": {"U": 1.23}}, "without_it_on_the_same_k_points": {"sizes_of_spin_moments_μB": {"U": 1.45}}, "list_of_orders": [{"order": "the ground state's order (spins opposed in none of the U–U pairs at 3.22 Å, all at 3.40 Å, none at 3.75 Å and all at 3.91 Å)", "energy_meV_per_magnetic_atom": -9.9}, {"order": "spins opposed in none of the U–U pairs at 3.22 Å, all at 3.40 Å, all at 3.75 Å and none at 3.91 Å", "energy_meV_per_magnetic_atom": -4.4}, {"order": "parallel spins", "energy_meV_per_magnetic_atom": 0}, {"order": "spins opposed in none of the U–U pairs at 3.22 Å, all at 3.40 Å, none at 3.75 Å and none at 3.91 Å", "energy_meV_per_magnetic_atom": 0.1}, {"order": "spins opposed in all of the U–U pairs at 3.22 Å, all at 3.40 Å, half at 3.75 Å and all at 3.91 Å", "energy_meV_per_magnetic_atom": 35}]}, "ground_state": {"method": "r²SCAN", "program": "dft", "energy_above_hull_meV_per_atom": 129}, "notes_on_the_results": {"notes": ["By their coarse meshes of k-points, the list's energies can be several meV off.", "Spins are parallel out to 3.23 Å, and opposed in all of the U–U pairs at 3.32 Å and in none at 3.76 Å. The spins form alternating (1 0 −1) layers, 2.7 Å apart.", "This is the lowest state found from 13 collinear starts. The list's distances and energies, per U, are from rougher runs with fewer k-points, on the structure relaxed from parallel spins. With the two compared states relaxed and with the full k-points, this state lies 14.6 meV per U below parallel spins. The list leaves out further states, from +1.4 up."]}}